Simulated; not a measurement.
{"formula": "LaCo6Sn4", "space_group": "P-6m2", "property": "plasma frequency and Fermi velocity", "method": {"name": "r²SCAN", "program": "The DFT code and BoltzTraP2 26.3.1", "known_error": "In our tests on 28 metals, its plasma frequencies missed the measured ones by 13% in the median and were mostly too high, most of all in the magnets Fe and FeSn, at 1.7 and 2.6 times the measured."}, "notes": ["BoltzTraP2 interpolated the bands from 96 irreducible k-points. The sums over the Fermi surface are at 300 K, without spin–orbit coupling. The plasma frequency is Drude's, unscreened. All electrons are taken to have one mean free path λ, which isn't calculated. Correlations that make electrons heavier are left out.", "These are the figures of the magnetic order that is given, and can change much with that order.", "The remaining notes are on the crystal's structure and ground state.", "r²SCAN puts the magnetic metals Cr, Fe and Co too low in energy beside many of their compounds, so one that has been made can seem unstable, most of all where that element is among its competing phases. r²SCAN puts grey tin, the reference for Sn, about 0.1 eV per atom too far below white tin, the metal (against the real difference in Mehl et al., arXiv:2010.07168). So a metal's formation energy can be about 0.1 eV too high for each Sn atom, as our fit to measured intermetallics also finds, with a wide scatter. That changes its energy above the hull only where elemental Sn is a competing phase.", "r²SCAN can give a metal moments that are too large, or that the real one lacks, and can choose the wrong order."], "structure": {"cell": {"a": 7.189, "c": 4.337}, "sites": [["La", "1a", 0, 0, 0], ["Co", "3j", 0.5547, 0.4453, 0], ["Co", "3k", 0.2188, 0.7812, 0.5], ["Sn", "1c", "1/3", "2/3", 0], ["Sn", "3k", 0.8122, 0.1878, 0.5]], "relaxed_in": "r²SCAN", "starting_structure": "a guess, made by putting other elements into a known structure and scaling its cell"}, "values": {"plasma_frequency_eV": 3.35, "rms_fermi_velocity_1e5_m_per_s": 4.69, "resistivity_times_mean_free_path_1e-16_ohm_m2": 25.6, "lowest_plasma_frequency_eV": 3.01, "highest_plasma_frequency_eV": 3.94, "resistivity_times_mean_free_path_along_best_axis_1e-16_ohm_m2": 19.6, "resistivity_times_mean_free_path_along_worst_axis_1e-16_ohm_m2": 30.2, "spin_polarisation_of_current_percent": 89}, "ground_state": {"method": "r²SCAN", "program": "dft", "energy_above_hull_meV_per_atom": 227, "magnetic_order": "ferromagnetic"}, "notes_on_the_results": {"notes": ["The plasma frequency is 3.01 eV in the ab plane and 3.94 along c, with a root mean square of 3.35.", "The resistivity times λ is 30.2 × 10⁻¹⁶ Ω m² in the ab plane and 19.6 along c, with a harmonic mean of 25.6.", "The mean plasma frequency is 3.26 eV for the majority spin and 0.79 eV for the minority spin, which add in squares. In these sums the two spins have 0.17 and 0.17 states per eV and atom, with root-mean-square velocities of 6.43 and 1.58 × 10⁵ m/s. With one relaxation time, the current's spin polarisation is 89%, in favour of the majority spin."]}, "run_times": {"this_property": ["r²SCAN single point with band energies, 3 runs (11 atoms, 588 k-points, spin-polarised): from 20 s (bands at 48 k-points) to 58 s (bands at 96 k-points) on 16 vCPUs, summing to 2.0 min.", "BoltzTraP2, band interpolation and Boltzmann transport, 2 runs (11 atoms): 15 s (11 bands, 48 irreducible k-points) and 16 s (13 bands, 96 irreducible k-points) on 4 vCPUs (AMD EPYC).", "Together these used 35 vCPU-minutes."]}}